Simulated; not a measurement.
{"defect": "a vacancy of O", "place": "6.8 Å from the electrode's outer plane at interface 2, in the amorphous Ta₂O₅", "stack": "amorphous Ta₂O₅ between TiN(001) electrodes with 5.2 more O per nm²", "series": ["A vacancy of O, in a stack of amorphous Ta₂O₅ between TiN(001) electrodes with 5.2 more O per nm², by its depth"], "model": "The clean cell has 282 atoms and an area of 116 Å², with sides of 10.8 and 10.8 Å. It repeats the electrode and the oxide with no vacuum, so it's a shorted capacitor with two interfaces, whose outer planes of metal are 21.3 Å apart. The electrode is 5 atomic planes of rock-salt TiN(001). It has r²SCAN's lattice. The oxide has 6 O atoms beyond its formula for each interface. So thin a glass lies partly in layers along the electrodes. The learned potential PET-MAD melted the oxide and cooled it over 19 ps to its bulk's density, with springs that kept the electrode whole and the layers from mixing. r²SCAN took the lowest of 3 such stacks, tried 28 local disturbances on it (none of the last round lowered it by over 0.06 eV), and relaxed its atoms and period. It is one model, and a real interface has many structures. A barrier comes from a straight line through the oxide's inner potentials, extended towards the metal, though in a glass they can bend. ", "method": "Plane-wave PAW DFT, with waves that fade out about a cutoff of 510 eV and end at 561, a shifted 2×2×1 k-mesh and 0.2 eV of Gaussian smearing, extrapolated to none. The meta-GGA r²SCAN and the screened hybrid HSE06 each relaxed all the atoms, and the meta-GGA LAK is a single point on r²SCAN's structures. Each functional's last run had a search for lower electronic states, and a free spin unless a note says otherwise. A hybrid gives the oxide the widest gap of these, and is the least suited to the metal. The learned potential PET-MAD relaxed 8 starts at this site. r²SCAN relaxed 2 of the resulting forms and the unrelaxed site, and then the lowest with its ions moved as for a higher and a lower charge. HSE06 began from r²SCAN's lowest, from any near rival of another charge, from the unrelaxed site, and with those moves if a level lay near the Fermi level. Before r²SCAN's lowest form was chosen, another learned potential relaxed 64 distortions of the best so far, which gave no new form to try. The lattice is the clean stack's. Every formation energy includes r²SCAN's step to a 4×4×1 mesh, which is +0.13 eV. The oxide's band edges are its bulk's in the same functional, lined up by the potential at its inner atoms. A glass's lie in the tails of its bands. The cell is neutral, so any charge on the defect comes from the electrodes, whose Fermi level sets it. Every value is for this cell's 8.6 × 10¹³ defects per cm², with no correction to a lone defect. Inside the oxide that density favours smaller charges, lowers a positive defect's levels and raises a negative one's. No value has vibrations or temperature.", "known_errors": "Against 10 measured barriers for electrons, in stacks with stoichiometric interfaces, HSE06 was 1.34 eV off on average (42% of their size), mostly too low. That failed our check, as it did no better between like cases than predicting no change. Against 8 measured barriers for electrons, in stacks with oxidised interfaces, HSE06 was 0.80 eV off on average (25% of their size), mostly too low. That failed our check, as it did no better between like cases than predicting no change. A defect's shift of the barrier had the measured sign in 9 of 9 cases in HSE06, as a median over sites, though 7 of those medians were under 0.1 eV. No formation energy or size of a shift was checked. Where this model's barriers differ from a real gate's, a defect inside the oxide can take another charge there, and its energy differs by about its charge times that. In r²SCAN, doubling the cell's area (at one k-point) lowered the formation energies of charged defects inside the oxide by 0.07 to 0.21 eV in HfO₂ (four cases, averaging 3.5% of their mean size) and by 0.4 to 0.5 eV in SiO₂ (three, 23%). It moved two in amorphous Al₂O₃ by −0.1 and +0.7 eV, the second of which had rebuilt the small cell's glass, and two at an interface by up to 0.06 eV. A harder search, from other random starts, agreed within 0.02 eV in 22 of 23 sampled cases, and lowered one O vacancy in a glass by 1.4 eV (23%). Both used only PET-MAD. Further starts from another learned potential lowered 5 of 50 cases by over 0.1 eV, by a median of 0.4 eV (19%) and up to 4.8, and the method says whether this case had those. No search annealed, so a lower form can still be missed, above all in a glass.", "notes": ["In HSE06 and r²SCAN the bonding also changed over 5 Å from the defect (O159–Ta240, O197–Ta231 and Ta240–O245), which is particular to this model, and the bands' shifts include that dipole. Atoms there moved by up to 0.8 Å, so in another cell the energy could differ by half an eV or more.", "By a continuum model that is good to about a factor of two, with a charge of +2 its periodic copies raise the formation energy by roughly 0.2 eV, against a lone defect's between the same electrodes."], "conventions": "A formation energy exchanges atoms with O₂ molecules. Edges and peaks count from the Fermi level, and the near atoms' places from the defect, with z rising through the oxide from interface 1 to 2. The barrier runs from the Fermi level to the oxide's conduction edge, and HSE06's is for its own relaxed stack. The bands' shift fades towards a far electrode because the two are shorted. A peak is one in the density of Kohn–Sham states on the oxide's atoms near the defect, between −5 and +2.8 eV, and isn't a charge transition level. An orbital of both spins that lay wholly on those atoms would count as two states. The defect's charge state counts from the clean site, and is inferred from the count of electrons, the spin and the electrode's gain of Bader electrons, where those agree. Other charge states are given if they were found within 0.7 eV in r²SCAN, or 0.35 in HSE06. The electrode's gain is a tenth to four fifths of the charge, since the oxide's polarisation offsets part of it, and its outer layer can take part. The energy of moving this site's O atom elsewhere is the vacancy's formation energy plus that of the O in its new place, in a separate cell with r²SCAN's structure, so the two don't interact. A negative scavenging energy means that the electrode's interior would take it. An O that is added at the interface often takes another's site and pushes that one along it or into the oxide, so its energy depends on this model's structure.", "the_site_in_the_clean_stack_in_r²SCAN": [{"atom": "O198", "bonds_angstrom": ["Ta 1.92", "Ta 1.94"], "bader_charge": -1.16}], "formation_energy_eV": {"HSE06": 3.17, "LAK": 3.73, "r²SCAN": 3.37}, "inferred_charge_state": {"HSE06": "+2", "LAK": "+2", "r²SCAN": "+2"}, "scavenging_energies_eV": {"on an inner site of the electrode's N, which is pushed towards the interface or into it": {"HSE06": 3.4, "LAK": 4.07, "r²SCAN": 3.53}, "in a vacancy of N that the electrode already has": {"HSE06": -1.1, "LAK": -0.87, "r²SCAN": -1.35}}, "moving_its_O_to_the_nearer_interface_eV": {"HSE06": 0.43, "LAK": 0.36, "r²SCAN": 0.45}, "electron_barrier_of_the_clean_interface_eV": {"HSE06": 1.84, "LAK": 1.75, "r²SCAN": 1.66}, "agreement_of_the_functionals": {"formation_energy": "the same sign in all, with a spread of 0.56 eV, or 16% of its mean size"}, "relaxed_structure": {"HSE06": {"bonds_angstrom": {"Ta187": {"O147": 1.79, "O213": 1.9, "O176": 1.96, "O221": 1.98, "O244": 2.0}, "Ta259": {"O219": 1.77, "O244": 1.86, "O277": 1.97, "O158": 1.97, "O152": 2.1}}, "distances_across_the_vacancy_angstrom": {"Ta187–Ta259": {"now": 3.78, "clean": 3.21}}, "new_bonds_between_host_atoms_angstrom": {"O159–Ta240": 2.3, "O197–Ta231": 2.17, "Ta240–O245": 2.26}, "broken_bonds_angstrom": {"O244–Ta253": 3.32}, "largest_move_of_a_host_atom_angstrom": {"within 5 Å": 1.15, "beyond": 0.76}, "near_atoms_angstrom": {"O244": [1.16, -0.62, -0.15], "Ta259": [0.15, -1.86, -1.1], "Ta187": [1.59, 0.62, 1.37], "O219": [-1.47, -1.86, -0.39], "O147": [0.17, 1.61, 1.85], "O158": [-0.02, -0.67, -2.66], "O263": [-1.45, -1.12, 2.21], "O221": [2.14, 1.92, -0.02], "O176": [1.25, -0.93, 2.51], "O281": [-2.23, 0.93, -2.08], "O242": [0.6, 2.3, -2.26], "Ta223": [-0.6, 1.18, -3.05], "O277": [0.81, -3.41, -0.09], "O138": [-3.54, -0.29, 0.05], "Ta183": [-2.95, -1.71, 1.22], "O193": [0.03, 3.62, -0.04], "Ta260": [-0.57, 3.52, 1.66], "O213": [3.03, 1.24, 2.45], "O152": [0.63, -2.94, -2.84]}}, "r²SCAN": {"bonds_angstrom": {"Ta187": {"O147": 1.79, "O213": 1.91, "O176": 1.97, "O221": 1.98, "O244": 2.01}, "Ta259": {"O219": 1.78, "O244": 1.87, "O277": 1.97, "O158": 1.98, "O152": 2.08}}, "distances_across_the_vacancy_angstrom": {"Ta187–Ta259": {"now": 3.78, "clean": 3.2}}, "new_bonds_between_host_atoms_angstrom": {"O159–Ta240": 2.29, "Ta240–O245": 2.27}, "broken_bonds_angstrom": {"O244–Ta253": 3.26}, "largest_move_of_a_host_atom_angstrom": {"within 5 Å": 1.13, "beyond": 0.78}}}, "other_minima_without_the_electronic_search": {"HSE06": [{"eV_higher": 0.1}]}, "electrons": {"HSE06": {"oxide_edges_nearest_the_defect_in_the_clean_stack_eV": {"valence": -3.09, "conduction": 1.7}, "those_edges_as_the_layer_of_defects_shifts_them_eV": {"valence": -3.48, "conduction": 1.3}, "peaks_that_it_adds_in_that_gap": "none found", "bader_electrons_gained_by_the_electrode": 0.59, "bader_charges": {"Ta187": 3.07, "Ta259": 3.02}, "their_changes_from_the_clean_stack": {"Ta187": -0.05, "Ta259": -0.05}, "spin_on_the_near_atoms_muB": 0.0, "shift_of_the_oxide's_bands_eV_by_distance_from_that_interface": {"5 Å": -0.27, "9 Å": -0.36, "12 Å": -0.3, "15 Å": -0.24, "17 Å": -0.17}}, "LAK": {"oxide_edges_nearest_the_defect_in_the_clean_stack_eV": {"valence": -2.32, "conduction": 1.59}, "those_edges_as_the_layer_of_defects_shifts_them_eV": {"valence": -2.81, "conduction": 1.1}, "peaks_that_it_adds_in_that_gap": "none found", "bader_electrons_gained_by_the_electrode": 0.61, "bader_charges": {"Ta187": 3.08, "Ta259": 3.03}, "their_changes_from_the_clean_stack": {"Ta187": -0.06, "Ta259": -0.06}, "spin_on_the_near_atoms_muB": 0.0, "shift_of_the_oxide's_bands_eV_by_distance_from_that_interface": {"5 Å": -0.34, "9 Å": -0.48, "12 Å": -0.39, "15 Å": -0.3, "17 Å": -0.15}}, "r²SCAN": {"oxide_edges_nearest_the_defect_in_the_clean_stack_eV": {"valence": -2.22, "conduction": 1.5}, "those_edges_as_the_layer_of_defects_shifts_them_eV": {"valence": -2.7, "conduction": 1.03}, "peaks_that_it_adds_in_that_gap": "none found", "bader_electrons_gained_by_the_electrode": 0.58, "bader_charges": {"Ta187": 3.0, "Ta259": 2.96}, "their_changes_from_the_clean_stack": {"Ta187": -0.05, "Ta259": -0.05}, "spin_on_the_near_atoms_muB": 0.0, "shift_of_the_oxide's_bands_eV_by_distance_from_that_interface": {"5 Å": -0.3, "9 Å": -0.46, "12 Å": -0.38, "15 Å": -0.29, "17 Å": -0.15}}}, "run_times": ["search of the defect's forms with the learned potential PET-MAD, 5 runs (281 to 283 atoms): 94 to 751 s each on 16 vCPUs (AMD EPYC, Intel Xeon).", "relaxation with r²SCAN, 17 runs (281 to 283 atoms): 140 to 2,472 s each on 16 vCPUs (AMD EPYC, Intel Xeon).", "single point with r²SCAN, 12 runs (281 to 283 atoms): 332 to 1,119 s each on 32 vCPUs (AMD EPYC, AMD EPYC 9755, Intel Xeon).", "relaxation with r²SCAN, 5 runs (281 atoms): 718 to 1,552 s each on 32 vCPUs (AMD EPYC, AMD EPYC 9755, Intel Xeon).", "relaxations with a learned potential, and not DFT, 5 runs (281 to 283 atoms): 11 to 16 s each on one shared H100.", "single point with HSE06, 6 runs (281 to 283 atoms): 217 to 272 s each on one H200.", "relaxation with HSE06 (282 atoms): 58 s on one H200.", "relaxation with HSE06 (281 atoms): 4,996 s on 60 vCPUs (Intel Xeon).", "run in the DFT code that needed a larger machine (281 atoms): 1,911 s on 60 vCPUs (Intel Xeon).", "relaxation with HSE06, 2 runs (281 to 282 atoms): 48 to 259 s each on one H100.", "single point with HSE06, 2 runs (281 atoms): 211 to 216 s each on one H100.", "single point with LAK, 6 runs (281 to 283 atoms): 669 to 1,884 s each on 32 vCPUs (AMD EPYC, AMD EPYC 9755, Intel Xeon).", "survey of an interstitial's places with the learned potential PET-MAD, 2 runs (283 atoms): 75 to 157 s each on 16 vCPUs (Intel Xeon).", "single point with PBEsol, 5 runs (281 to 283 atoms): 450 to 1,125 s each on 32 vCPUs (AMD EPYC, Intel Xeon)."]}